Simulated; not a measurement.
{"kind": "the pinning of a ferroelectric domain wall by a point defect", "material": "LiNbO₃", "phase": "the lithium niobate structure (R3c, on hexagonal axes), whose non-polar parent is R-3c", "condition": "on its own relaxed lattice", "wall": "180° wall on (11-20), the Y wall", "defect": "V in place of Nb, neutral", "site": "at (0.5, 0.5, 0.5) of the non-polar parent's rhombohedral cell", "method": "Plane-wave PAW DFT at 0 K, with no applied field and no zero-point energy, in our DFT code, whose builds are named with the runs below. The main method is r²SCAN+rVV10, on whose forces the structures were relaxed. The periodic cell has 220 sites and two walls, and is 28 Å long. Its vectors are held at the clean cell's, midway through a step. The defect repeats every 8.9 Å along the wall, one to 82 Å², and every energy is for that area. One wall was put at 4 places, 2.6 Å apart. At each, the defect began on its own site, wherever the switching had carried that, and its diffusion wasn't searched. Deep in a domain the defect lies 9.0 Å or more from either wall. Each time DFT relaxed it, the learned potential PET-MAD then relaxed 11 shaken copies, and DFT tried the lowest other forms that it found, and those from the wall's other places, if any. A wall's stated distance leaves out any slide or lean of under a fifth of a step. At its lowest place, the host's moves and any empty site count from a clean cell whose wall lies only about there, which can shift them by 0.1 Å or more. A climbing elastic band joins each place to the next. It began on the clean wall's path, and on another too where PET-MAD found a lower one from other orders of the moving rows. The values in r²SCAN, PBEsol, LDA and HSE06 are single points on the main method's structures, stretched to each one's own lattice, which tend to agree better than separate relaxations would. A step has separate humps for Li's and Nb's crossings, and the LDA's higher one can differ from the main method's, so no barrier is given in the LDA, and its energies at the bands' tops may lie under its own tops. Our DFT code's energies are on a shifted 2×2×1 k-mesh, at a cutoff of 540 eV (510 in HSE06). Its search for lower electronic states was on for each of those points, which were closed shells, without spin.", "numerical_checks": "For 55 cases in AlN, GaN and ZnO, a cell of 1.5 or 2 times the area, with longer columns, changed 54 bindings by 0.012 eV on average (7% of their mean size, and 0.15 eV at most, though some under 0.04 eV rose by half or more), and one by 0.22 eV, or 46% (GaN's N vacancy with a charge of +3, which took another form in the wider cell). But the barrier through the defect, less the clean wall's, fell in 46 of the 47 that have one, on average by about 100% of its mean size, and in nine enough to change its sign. For three defects in PbTiO₃, at 2.25 times the area, those two changes were 27% and 87%. For six at HfO₂'s Pbca wall, at twice the area, they were 7% and 104%, and for a charged vacancy the second changed sign. At another of HfO₂'s (010) walls three bindings fell by 8 to 38%, most for a charged vacancy that had held the wall partway through a step. So barriers, and such bindings, hold only for the cell that is named. Other walls of fluorites, and the niobates, hadn't been compared so. In 16 cases VASP's bindings on the same structures differed by 4% on average. Three times as many shaken copies changed none of 15 defects in AlN, HfO₂ and PbTiO₃ by over 1 meV, but shakes can miss a lower form altogether. Only fluorites can have had such starts, and the method says if they did. ", "series": ["The 180° wall on (11-20), the Y wall, in LiNbO₃, on its own relaxed lattice, with a defect at (0.5, 0.5, 0.5) of the non-polar parent's rhombohedral cell, in a supercell of 220 sites, changing the defect"], "lab_check": "No measured barrier or binding energy was found, nor any directly measured wall energy, so those are unchecked. The main method met all three marks on walls' structure, which were set beforehand. Across LiNbO₃'s Y wall Nb's shift changes by 55.5 pm, against an imaged 55 (1% more), and goes from −90% to +90% in 4.8 Å, against 2.6 to 5.2 (arXiv:1807.06525). The Y wall is 11% lower than the X wall, and is the one that real domains favour (as quoted in arXiv:1611.02059).", "frame": "The wall lies in the xy plane, with the domain A above it and B below, and a step moves it upwards, so that B grows. From the non-polar parent, A's cations are shifted against its anions towards +x, and B's towards −x, and at a 90° wall both towards +z as well. A row is a line of atoms along x.", "meanings": "The binding energy is how far the lowest of the wall's places lies below the defect deep in the domain that it prefers. It's about zero or negative for a defect that repels the wall. The highest climb is the largest rise from any place to a later one as the wall passes, where steps beyond those calculated are taken to have the clean barrier.", "binding_energy_eV": {"r²SCAN+rVV10": 0.003, "r²SCAN": 0.006, "PBEsol": 0.005, "LDA": 0.004, "HSE06": 0.009}, "energy_deep_in_B_less_that_deep_in_A_eV": {"r²SCAN+rVV10": 0.0, "r²SCAN": 0.0, "PBEsol": 0.0, "LDA": 0.0, "HSE06": 0.0}, "clean_wall's_barrier_eV": {"r²SCAN+rVV10": 0.212, "r²SCAN": 0.214, "PBEsol": 0.172}, "barrier_of_the_step_through_the_defect_upwards_and_downwards_eV": {"r²SCAN+rVV10": [0.318, 0.318], "r²SCAN": [0.332, 0.332], "PBEsol": [0.27, 0.269], "HSE06": [0.378, 0.377]}, "highest_climb_to_pass_the_defect_upwards_and_downwards_eV": {"r²SCAN+rVV10": [0.445, 0.445], "r²SCAN": [0.467, 0.468], "PBEsol": [0.389, 0.389], "HSE06": [0.532, 0.534]}, "as_the_wall_passes": {"states": ["defect deep in A", "wall 3.9 Å below the defect", "top of band 1", "wall 1.3 Å below the defect", "top of band 2", "wall 1.3 Å above the defect", "top of band 3", "wall 3.8 Å above the defect", "defect deep in B"], "energies_eV": {"r²SCAN+rVV10": [0.0, -0.003, 0.237, 0.124, 0.442, 0.124, 0.237, -0.003, 0.0], "r²SCAN": [0.0, -0.005, 0.227, 0.13, 0.462, 0.13, 0.227, -0.006, 0.0], "PBEsol": [0.0, -0.005, 0.203, 0.114, 0.385, 0.115, 0.204, -0.004, 0.0], "LDA": [0.0, -0.004, 0.208, 0.106, 0.315, 0.106, 0.209, -0.002, 0.0], "HSE06": [0.0, -0.007, 0.221, 0.147, 0.525, 0.147, 0.222, -0.009, 0.0]}}, "in_r²SCAN+rVV10": {"clean_wall_energy_mJ_per_m2": 174, "single_domain": {"lattice_Å": {"a": 5.117, "c": 13.838}, "change_of_polarisation_as_the_wall_passes_by_Berry_phases_µC_per_cm2": 165.4}, "deep_in_A": {"V in place of Nb": {"distances_to_the_nearest_counter_ions_Å": [1.72, 1.72, 1.72, 2.13, 2.14, 2.14], "Bader_charge": 2.35}, "furthest_move_of_a_host_atom": "O, by 0.12 Å"}, "deep_in_B": {"V in place of Nb": {"distances_to_the_nearest_counter_ions_Å": [1.72, 1.72, 1.73, 2.13, 2.14, 2.14], "Bader_charge": 2.35}, "furthest_move_of_a_host_atom": "O, by 0.13 Å"}, "at_the_lowest_of_the_wall's_places": {"V in place of Nb": {"distances_to_the_nearest_counter_ions_Å": [1.72, 1.72, 1.73, 2.11, 2.14, 2.15], "Bader_charge": 2.35}, "furthest_move_of_a_host_atom": "O, by 0.13 Å"}}, "from_the_last_filled_level_to_the_first_empty_one_on_the_k-mesh_deep_in_A_deep_in_B_and_at_the_lowest_place_eV": {"r²SCAN+rVV10": [3.31, 3.31, 3.3], "HSE06": [4.4, 4.41, 4.37], "with_the_walls_and_no_defect": {"r²SCAN+rVV10": 3.61, "HSE06": 4.6}}, "structure_in_r²SCAN+rVV10": {"about": "The atoms within 3.9 Å of the defect at the lowest of the wall's places, in Å from it.", "atoms": ["V 0.000 0.000 0.000", "O 0.755 1.411 0.620", "O 0.791 -0.205 -1.511", "O 0.745 -1.248 0.938", "O -1.468 1.217 -0.909", "O -1.463 -1.425 -0.624", "O -1.494 0.161 1.537", "Li -2.975 0.021 0.008", "Li -0.809 2.878 -0.013", "Li -0.753 -1.489 -2.485", "Li -0.802 -1.452 2.501", "Li 1.464 1.416 -2.473", "Li 1.512 -2.903 0.004", "Li 1.502 1.468 2.542", "O 0.793 3.070 -1.560", "O 0.787 -0.194 3.454", "O 0.822 -2.926 -1.857", "O 3.084 0.040 1.880", "O 3.087 1.601 -1.008", "O 3.092 -1.703 -0.890", "Nb 2.210 -1.470 2.577", "Nb 2.204 2.990 -0.034", "Nb 2.215 -1.539 -2.601", "Nb -2.391 -2.893 -0.015", "O -1.389 0.118 -3.485", "Nb -2.383 1.448 2.518", "Nb -2.392 1.470 -2.514", "Li 3.772 -0.024 -0.016", "O -1.513 2.998 1.881", "O -1.517 -3.148 1.640"]}, "run_times": ["r²SCAN+rVV10 relaxation of the unit cell in our DFT code, with starts or steps proposed by the learned potential PET-MAD, and its Berry phases (10 atoms): 77 s on 8 vCPUs (AMD EPYC).", "r²SCAN+rVV10 relaxations and elastic bands of a clean wall in our DFT code, with starts or steps proposed by the learned potential PET-MAD (110 atoms): 1,343 s on 8 vCPUs (AMD EPYC).", "r²SCAN+rVV10 single points in our DFT code, with a search for lower electronic states, 3 runs (110 to 220 atoms): 279 to 3,866 s each on 16 vCPUs (AMD EPYC, Intel Xeon).", "r²SCAN+rVV10 relaxations and elastic bands of the clean wall in the defect's cell, in our DFT code, with starts or steps proposed by the learned potential PET-MAD (220 atoms): 1,283 s on 32 vCPUs (AMD EPYC).", "r²SCAN+rVV10 relaxations of the defect with the wall at one place, in our DFT code, with starts or steps proposed by the learned potential PET-MAD, 6 runs (220 atoms): 310 to 506 s each on 16 vCPUs (AMD EPYC, Intel Xeon).", "r²SCAN+rVV10 relaxations in our DFT code, where the defect's forms at the wall's places differed, from each other's: 6 s on 16 vCPUs (AMD EPYC).", "r²SCAN+rVV10 elastic bands of one step of the wall, in our DFT code, with starts or steps proposed by the learned potential PET-MAD, 3 runs (220 atoms): 1,465 to 3,589 s each on 16 vCPUs (AMD EPYC, Intel Xeon).", "r²SCAN relaxation of the unit cell in our DFT code, with starts or steps proposed by the learned potential PET-MAD, and its Berry phases (10 atoms): 94 s on 8 vCPUs (AMD EPYC).", "r²SCAN single points in our DFT code, with a search for lower electronic states, 2 runs (220 atoms): 487 to 1,567 s each on 16 vCPUs (AMD EPYC, Intel Xeon).", "PBEsol relaxation of the unit cell in our DFT code, with starts or steps proposed by the learned potential PET-MAD, and its Berry phases (10 atoms): 50 s on 8 vCPUs (AMD EPYC).", "PBEsol single points in our DFT code, with a search for lower electronic states, 2 runs (220 atoms): 149 to 887 s each on 16 vCPUs (AMD EPYC, Intel Xeon).", "LDA relaxation of the unit cell in our DFT code, with starts or steps proposed by the learned potential PET-MAD, and its Berry phases (10 atoms): 43 s on 8 vCPUs (AMD EPYC).", "LDA single points in our DFT code, with a search for lower electronic states, 2 runs (220 atoms): 140 to 436 s each on 16 vCPUs (AMD EPYC).", "HSE06 relaxation of the unit cell in our DFT code, with starts or steps proposed by the learned potential PET-MAD (10 atoms): 138 s on 8 vCPUs (AMD EPYC).", "HSE06 single points in our DFT code, with a search for lower electronic states (220 atoms): 99 s on one H200.", "HSE06 single points in our DFT code, with a search for lower electronic states (220 atoms): 156 s on one H100."]}